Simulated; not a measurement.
{"formula": "Ba6N3H2I", "space_group": "P-3m1", "property": "effective masses", "method": {"name": "r²SCAN+rVV10 without spin–orbit coupling or phonons, as the bare bands' conductivity masses, averaged over each edge's carriers at 300 K", "program": "The DFT code and BoltzTraP2 26.3.1", "known_error": "In our tests against HSE06 with spin–orbit coupling, r²SCAN's mean masses were 8% off for the electrons of 12 semiconductors and 13% off for the holes of nine, which were mostly too light."}, "notes": ["A carrier's mass is the harmonic mean over directions.", "The distance to the next band is the least at one k-point, among the states within 0.1 eV of the edge.", "The remaining notes are on the crystal's structure and ground state.", "The gap in r²SCAN+rVV10 is typically 20 to 30% too narrow, by our tests."], "values": {"electron_mass_mₑ": 0.87, "electron_masses_by_direction_mₑ": {"in the ab plane": 0.76, "along c": 1.2}, "electron_density_of_states_mass_mₑ": 1.8, "effective_density_of_conduction_states_at_300_K_per_cm3": 6e+19, "conduction_bottom_at": "M", "distance_to_the_next_conduction_band_eV": 0.03, "hole_mass_mₑ": 1.8, "hole_masses_by_direction_mₑ": {"in the ab plane": 1.7, "along c": 2.1}, "hole_density_of_states_mass_mₑ": 5.2, "effective_density_of_valence_states_at_300_K_per_cm3": 3e+20, "valence_top_at": "M", "distance_to_the_next_valence_band_eV": 0.01}, "structure": {"cell": {"a": 4.056, "c": 21.941}, "sites": [["Ba", "2c", 0, 0, 0.2401], ["Ba", "2d", "1/3", "2/3", 0.0675], ["Ba", "2d", "1/3", "2/3", 0.6252], ["N", "1a", 0, 0, 0], ["N", "2d", "1/3", "2/3", 0.3079], ["H", "2d", "1/3", "2/3", 0.8461], ["I", "1b", 0, 0, 0.5]], "relaxed_in": "r²SCAN+rVV10", "starting_structure": "a calculated one, made by putting other elements into a structure from the Materials Project or the Crystallography Open Database and relaxing it with the learned potential PET-OMat"}, "ground_state": {"method": "r²SCAN+rVV10", "program": "dft", "energy_above_hull_meV_per_atom": 19, "magnetic_order": "none"}, "run_times": {"this_property": ["r²SCAN+rVV10 single point with band energies, 2 runs (12 atoms, 36 k-points): 10 s (bands at 7 k-points) and 13 s (bands at 28 k-points) on 4 vCPUs (Intel Xeon).", "r²SCAN+rVV10 single point with band energies, 4 runs (12 atoms, 36 k-points): from 21 s (bands at 320 k-points) to 39 s (bands at 260 k-points) on 16 vCPUs, summing to 1.8 min.", "BoltzTraP2, band interpolation and Boltzmann transport (12 atoms, 12 bands, 379 irreducible k-points): 19 s on 4 vCPUs (AMD EPYC).", "Together these used 32 vCPU-minutes."]}}